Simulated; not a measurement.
{"formula": "CeOs4Sb12", "space_group": "Im-3", "property": "electric field gradients and quadrupole couplings", "method": {"name": "r²SCAN", "program": "dft", "known_error": "In our tests on 74 crystals, none a known magnet or with a U, 83 quadrupole couplings lay typically 10% from the measured ones, but small ones can be far off, and in four salts with nearly degenerate d orbitals Fe's Mössbauer splittings were mostly 1.6 to 3 times too large."}, "notes": ["The gradients are for atoms at rest. Vzz is the tensor's principal value of largest size. A coupling is the size of eQVzz/h, for the isotope's tabulated quadrupole moment Q (Stone, IAEA, INDC(NDS)-0833, 2021). The gradients are calculated with harder PAW data than usual, which can change the gradients at elements other than Os by about a tenth.", "Spin–orbit coupling is left out, which can move the gradients at and beside Ce, Os and Sb. In our tests it moved some heavy elements' by next to nothing, and Bi's in Bi₂Se₃ by over half.", "The gradients are those of the magnetic state, whose order, uneven filling of the orbitals or slight distortion can give a site a gradient or an asymmetry that the structure's symmetry forbids. Where it makes a site's atoms differ, the largest is given. An NQR line leaves out the hyperfine field of that order, which would split it.", "The remaining notes are on the crystal's structure and ground state.", "r²SCAN leaves the 4f electron of trivalent Ce at the Fermi level, which can make an insulator a metal. A partly filled 4f shell has several states in r²SCAN, and a calculation can end in one that is up to 0.1 eV per atom above the lowest.", "r²SCAN can give a metal moments that are too large, or that the real one lacks, and can choose the wrong order."], "caution": "Some of these results are doubtful; see the notes after them.", "values": {"sites": {"Ce": {"Vzz_1e21_V_per_m2": 0.0}, "Sb": {"Vzz_1e21_V_per_m2": -21.9, "asymmetry": 0.43, "isotope": "121Sb", "quadrupole_coupling_size_MHz": 288, "highest_NQR_line_MHz": 83.5}}}, "structure": {"cell": {"a": 9.356}, "sites": [["Ce", "2a", 0, 0, 0], ["Os", "8c", 0.25, 0.25, 0.25], ["Sb", "24g", 0, 0.1565, 0.3393]], "relaxed_in": "r²SCAN", "starting_structure": "a calculated one from the Materials Project"}, "ground_state": {"method": "r²SCAN", "program": "dft", "energy_above_hull_meV_per_atom": 0, "magnetic_order": "ferrimagnetic", "kind_of_order_is_decided_in_this_method": false}, "notes_on_the_results": {"notes": ["Among the atoms of Os, Vzz lies along 4 different directions.", "By Löwdin's projections, Os's d orbitals hold 7.35 electrons, and dxy + dx²−y² − (dxz + dyz)/2 − dz² is +0.08, with z along the axis of Vzz. These counts move charge from anions to cations, so they compare only between sites with like neighbours, and to about 0.03 electron. A positive imbalance makes Vzz more positive, but uneven p orbitals, which aren't counted, often outweigh it.", "At Sb, a coarser mesh of k-points may change the gradient by up to a quarter, or by 0.04 × 10²¹ V/m² where it is small.", "The remaining notes are on the crystal's structure and ground state.", "The magnetic order is undecided, since the states that were compared may fill their orbitals differently."]}, "run_times": {"this_property": ["r²SCAN single point with electric field gradients (17 atoms, 8×8×8 k-mesh, spin-polarised, 800 eV cutoff): 18 min on 32 vCPUs (AMD EPYC).", "r²SCAN single point with electric field gradients, 2 runs (17 atoms, 6×6×6 k-mesh, spin-polarised, 800 eV cutoff): 3.7 to 30 min each on 16 vCPUs (AMD EPYC).", "r²SCAN single point (17 atoms, 6×6×6 k-mesh, spin-polarised): 5.4 min on 16 vCPUs (AMD EPYC).", "Together these used 20 vCPU-hours."]}}